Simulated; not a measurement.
{"formula": "GeOF2", "space_group": "P2_1", "property": "Bader charges", "method": {"name": "r²SCAN+rVV10, with Bader's analysis of the density", "program": "our DFT code", "known_error": "In our tests on over 100 crystals, our DFT code's and VASP's mean charges of an element differed by 0.01 e in the median, and by about 0.3 e at most, in perchlorates, where our DFT code's match a calculation with all the electrons."}, "notes": ["A Bader charge is not an oxidation state: in a salt it's usually smaller, and in an alloy it also counts how the atoms share the space.", "Our own script averages the atoms' charges, and gives any maximum of the density on a bond between two like atoms of a non-metal or metalloid to those atoms.", "The remaining notes are on the crystal's structure and ground state.", "The gap of a halide in r²SCAN+rVV10 is typically 25 to 35% too narrow, by our tests."], "caution": "The crystal's structure or ground state is in some doubt; see the notes after the results.", "values": {"mean_charges_e": {"Ge": 2.65, "O": -1.24, "F": -0.7}, "mean_basin_volumes_Å3": {"Ge": 7.4, "O": 15.7, "F": 15.2}}, "structure": {"cell": {"a": 4.699, "b": 8.28, "c": 5.502, "beta": 90.13}, "sites": [["Ge", "2a", 0.0071, 0, 0.3338], ["Ge", "2a", 0.3201, 0.7418, 0.0145], ["O", "2a", 0.1832, 0.8198, 0.2812], ["O", "2a", 0.196, 0.5566, 0.917], ["F", "2a", 0.218, 0.4805, 0.4276], ["F", "2a", 0.2521, 0.1437, 0.4083], ["F", "2a", 0.3261, 0.215, 0.9276], ["F", "2a", 0.2848, 0.8818, 0.7886]], "relaxed_in": "r²SCAN+rVV10", "starting_structure": "a calculated one from the Open Quantum Materials Database"}, "ground_state": {"method": "r²SCAN+rVV10", "program": "our DFT code", "energy_above_hull_meV_per_atom": 57, "magnetic_order": "none"}, "notes_on_the_results": {"notes": ["The remaining notes are on the crystal's structure and ground state.", "The crystal's relaxation moved far from the starting structure.", "Another structure of this formula, one from our own calculations in space group P2_1/c, whose strongest bonds, judged by their lengths, form layers, lies 47 meV per atom below the crystal."]}, "run_times": {"this_property": ["Our DFT code, r²SCAN+rVV10 single point with Bader charges (16 atoms, 180 k-points): 14 s on 16 vCPUs (Intel Xeon)."]}}